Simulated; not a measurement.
{"formula": "K2Na4Fe2O5", "space_group": "P4_2/mnm", "property": "band gap and magnetic moments under pressure", "method": {"name": "r²SCAN+U (U = 2.5 eV on Fe), from cells of slightly less and more volume with the shape and atoms relaxed, at 0 K", "program": "dft", "known_error": "In our tests of r²SCAN on nine mostly stiff crystals without moments, the gap's dE/d ln V was on average 1.0 eV from the measured one and its dE/dP 7 meV per GPa, though a soft crystal's error per GPa can be many times that, and those tests say nothing of a magnet's slopes."}, "notes": ["The remaining notes are on the crystal's structure and ground state.", "In our tests on oxides, the gap in r²SCAN with a U missed measured ones by 0.5 eV on average, and was about as often too wide as too narrow.", "r²SCAN+U can choose the wrong magnetic order, or give one to a crystal that really has none."], "caution": "Some of these results are doubtful; see the notes after them.", "structure": {"cell": {"a": 6.365, "c": 10.355}, "sites": [["K", "4f", 0.3101, 0.3101, 0], ["Na", "4d", 0, 0.5, 0.25], ["Na", "4e", 0, 0, 0.2228], ["Fe", "4g", 0.2088, 0.7912, 0], ["O", "2a", 0, 0, 0], ["O", "8j", 0.2118, 0.2118, 0.3358]], "relaxed_in": "r²SCAN+U (U = 2.5 eV on Fe)", "starting_structure": "a calculated one from the Materials Cloud three-dimensional crystals database, as copied in the data set Massive Atomic Diversity"}, "values": {"gap_slope_with_pressure_meV_per_GPa": 51.1, "gap_slope_with_log_volume_eV": -2.39, "least_direct_gap_slope_with_log_volume_eV": -2.44, "log_moment_slope_with_log_volume": 0.1, "hydrostatic_bulk_modulus_GPa": 46.8}, "ground_state": {"method": "r²SCAN+U", "program": "dft", "energy_above_hull_meV_per_atom": 17, "band_gap_eV": 2.41, "magnetic_order": "antiferromagnetic"}, "notes_on_the_results": {"notes": ["With 2% less and more volume (steps of 0.02 in ln V), and the shape and atoms relaxed, in the same magnetic order, the pressure changes by +0.97 and −0.90 GPa, which is a bulk modulus of 46.8 GPa. Each 1% of volume changes a by 0.30% and c by 0.40%.", "The r²SCAN+U gap changes by +47 meV when squeezed and by −48 meV when stretched, so dE/d ln V is −2.39 eV and dE/dP is 51.1 meV per GPa.", "The least direct gap changes by +49 meV when squeezed and by −49 meV when stretched, so its dE/d ln V is −2.44 eV and its dE/dP is 52.2 meV per GPa.", "The integral of the spin density's size, which is 0.63 μB per atom, changes by −0.20% when squeezed and by +0.20% when stretched, so d ln m/d ln V is 0.10.", "A small strain leads to a lower energy, so the structure may be unstable, and these results are for it with its symmetry kept.", "The remaining notes are on the crystal's structure and ground state.", "The lowest calculated mixture of competing phases rests on the fitted energy of Fe, with which that metal's compounds are usually off by 0.1 eV for each of its atoms, and seldom by over 0.3. Alloys and other metal-rich compounds of Fe are left out in r²SCAN+U, and one of them might lower the mixture."]}, "run_times": {"this_property": ["r²SCAN+U relaxation in a fixed cell, 6 runs (26 atoms, 96 k-points, spin-polarised): from 43 s (1 step) to 1.8 min (4 steps) on 16 vCPUs (AMD EPYC), summing to 6.7 min.", "r²SCAN+U single point with band energies, 3 runs (26 atoms, 96 k-points, spin-polarised): from 42 s (bands at 28 k-points) to 67 s (bands at 74 k-points) on 16 vCPUs (AMD EPYC), summing to 2.8 min.", "Together these used 2.5 vCPU-hours."]}}